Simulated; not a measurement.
{"formula": "FeAl3Si2", "space_group": "Pbcn", "property": "core-level shift in X-ray photoemission", "of": {"line": "Al 2p", "reference": "aluminium, in space group 225"}, "method": {"name": "r²SCAN without spin–orbit coupling, with a core electron lifted to the Fermi level on one atom in a supercell of 48 atoms, and the valence electrons relaxed (ΔSCF). Our own script subtracts the reference crystal's result", "program": "VASP 6.6.1", "known_error": "In our tests on 43 lines of metals it missed the measured shifts by 0.3 eV on average, and Pd's and Pt's in intermetallics were about 0.6 too high."}, "notes": ["The sites of Al are numbered as the structure lists them, and a value without a site is the mean over its atoms.", "A positive shift is a higher binding energy than the reference's. The initial-state part is from the level's depth in the ground state, and the screening part is positive where the hole is screened less well than in the reference. Satellites, vibrations and surfaces are left out.", "The level's depth is from the crystal's own cell, and the screening part from two runs of the supercell with the same settings, with the hole and without. There the hole's atom is a species of its own, and the others may have softer PAW files.", "The reference was calculated at its measured structure.", "The remaining notes are on the crystal's structure and ground state.", "r²SCAN puts the magnetic metals Cr, Fe and Co too low in energy beside many of their compounds, so one that has been made can seem unstable, most of all where that element is among its competing phases."], "structure": {"cell": {"a": 6.022, "b": 6.025, "c": 9.408}, "sites": [["Fe", "4c", 0, 0.0118, 0.25], ["Al", "4a", 0, 0, 0], ["Al", "8d", 0.1397, 0.3675, 0.1366], ["Si", "8d", 0.1636, 0.3275, 0.8451]], "relaxed_in": "r²SCAN", "starting_structure": "a calculated one from the Materials Project"}, "values": {"binding_energy_from_the_fermi_level_eV": 72.41, "binding_energy_shift_eV": -0.29, "initial_state_part_eV": -0.5, "screening_part_eV": 0.21, "binding_energy_from_the_fermi_level_by_site_eV": {"Al1": 72.4, "Al2": 72.42}, "binding_energy_shift_by_site_eV": {"Al1": -0.3, "Al2": -0.28}, "initial_state_part_by_site_eV": {"Al1": -0.61, "Al2": -0.44}, "screening_part_by_site_eV": {"Al1": 0.31, "Al2": 0.16}, "counted_from": "the Fermi level", "reference_counted_from": "the Fermi level"}, "ground_state": {"method": "r²SCAN", "program": "our DFT code", "energy_above_hull_meV_per_atom": 16, "magnetic_order": "none"}, "run_times": {"this_property": ["VASP, r²SCAN ground state with its core levels, 2 runs: 12 s (1 atom, 23×23×23 k-mesh) and 9.6 min (24 atoms, 280 k-points) on 16 vCPUs (AMD EPYC).", "VASP, r²SCAN ΔSCF core-level binding energy from a ground state and a core-hole run, 3 runs: from 77 s (27 atoms, 4×4×4 k-mesh) to 6.4 min (48 atoms, 32 k-points) on 16 vCPUs (AMD EPYC), summing to 12 min.", "Together these used 5.8 vCPU-hours.", "Its runs, timed or not, include those on its reference."]}}